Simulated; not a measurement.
{"formula": "Y2RhAs", "space_group": "Amm2", "property": "plasma frequency and Fermi velocity", "method": {"name": "r²SCAN", "program": "The DFT code and BoltzTraP2 26.3.1", "known_error": "In our tests on 28 metals, its plasma frequencies missed the measured ones by 13% in the median and were mostly too high, most of all in the magnets Fe and FeSn, at 1.7 and 2.6 times the measured."}, "notes": ["BoltzTraP2 interpolated the bands from 7312 irreducible k-points. The sums over the Fermi surface are at 300 K, without spin–orbit coupling. The plasma frequency is Drude's, unscreened. All electrons are taken to have one mean free path λ, which isn't calculated. Correlations that make electrons heavier are left out."], "caution": "Some of these results are doubtful; see the notes after them.", "values": {"plasma_frequency_eV": 0.96, "rms_fermi_velocity_1e5_m_per_s": 2.76, "resistivity_times_mean_free_path_1e-16_ohm_m2": 165, "lowest_plasma_frequency_eV": 0.56, "highest_plasma_frequency_eV": 1.11, "resistivity_times_mean_free_path_along_best_axis_1e-16_ohm_m2": 114, "resistivity_times_mean_free_path_along_worst_axis_1e-16_ohm_m2": 371}, "structure": {"cell": {"a": 4.257, "b": 3.847, "c": 10.702}, "sites": [["Y", "2a", 0, 0, 0], ["Y", "2b", 0.5, 0, 0.278], ["Rh", "2a", 0, 0, 0.729], ["As", "2b", 0.5, 0, 0.559]], "relaxed_in": "r²SCAN", "starting_structure": "a calculated one from the Alexandria database"}, "ground_state": {"method": "r²SCAN", "program": "dft", "energy_above_hull_meV_per_atom": 105, "magnetic_order": "none"}, "notes_on_the_results": {"notes": ["The plasma frequency is 1.11 eV along b, 1.11 along a and 0.56 along c, with a root mean square of 0.96. On their own k-mesh, these sums have 0.10 states per eV and atom at the Fermi level.", "The resistivity times λ is 114 × 10⁻¹⁶ Ω m² along a, 149 along b and 371 along c, with a harmonic mean of 165.", "In this method it has few carriers, whose number rests on a slight overlap of the bands, so these figures are only rough.", "The remaining notes are on the crystal's structure and ground state.", "The ground state's bands, in r²SCAN, touch or overlap only slightly, and that functional can close a real gap."]}, "run_times": {"this_property": ["r²SCAN single point with band energies, 6 runs (4 atoms, 480 k-points): from 30 s (bands at 156 k-points) to 75 s (bands at 320 k-points) on 4 vCPUs (Intel Xeon), summing to 4.1 min.", "r²SCAN single point with band energies, 5 runs (4 atoms, 480 k-points): from 13 s (bands at 2,651 k-points) to 26 s (bands at 2,437 k-points) on 16 vCPUs, summing to 87 s.", "BoltzTraP2, band interpolation and Boltzmann transport, 4 runs (4 atoms, 3 bands): from 4 s (156 irreducible k-points) to 44 s (2,651 irreducible k-points) on 4 vCPUs (AMD EPYC), summing to 60 s.", "BoltzTraP2, band interpolation and Boltzmann transport (4 atoms, 3 bands, 7,312 irreducible k-points): 7.0 min on 32 vCPUs (AMD EPYC).", "Together these used 4.5 vCPU-hours."]}}